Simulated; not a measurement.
{"formula": "LaZnF5", "space_group": "C2/c", "property": "relaxed structure and formation energy", "method": {"name": "r²SCAN", "program": "dft", "known_error": "On oxides and halides in our tests, it missed measured formation enthalpies by 0.07 eV per atom and volumes by 1% on average. Its competing phases and elements may have used one too. Put on one zero, their energies agreed within 0.13 meV per atom in nine of ten, but about one magnetic run in fifty ended in another state."}, "notes": ["A learned potential took the relaxation's first steps, and DFT finished it. No distortion of lower symmetry was looked for, except any that an order of spins or orbitals brings, so the crystal may be unstable against one.", "The hull is built from a list of measured and predicted phases of these elements, in the same method. Most of those were relaxed by a learned potential and then loosely by DFT, which in a few left the potential's cell as it was.", "A label such as F1 counts that element's sites, in the structure's order.", "The formation energy is relative to double hcp La, hcp Zn and F₂ molecules.", "Our list of phases has no other structure of this formula, so none was compared.", "The gap of a halide in r²SCAN is typically 25 to 35% too narrow, by our tests."], "structure": {"cell": {"a": 9.331, "b": 6.761, "c": 7.967, "beta": 115.22}, "sites": [["La", "4e", 0, 0.443, 0.25], ["Zn", "4a", 0, 0, 0], ["F", "4e", 0, 0.0861, 0.25], ["F", "8f", 0.0106, 0.304, 0.9692], ["F", "8f", 0.2307, 0.0219, 0.6181]], "relaxed_in": "r²SCAN", "before_relaxation": {"source": "a calculated one from the Alexandria database", "space_group": "C2/c", "cell": {"a": 9.365, "b": 6.853, "c": 8.033, "beta": 114.69}, "sites": [["La", "4e", 0, 0.4452, 0.25], ["Zn", "4a", 0, 0, 0], ["F", "4e", 0, 0.0915, 0.25], ["F", "8f", 0.0108, 0.3063, 0.969], ["F", "8f", 0.2329, 0.0231, 0.6185]]}}, "values": {"formation_energy_eV_per_atom": -3.584, "energy_above_hull_meV_per_atom": 103, "cohesive_energy_eV_per_atom": 4.98, "band_gap_eV": 5.88, "gap_is_direct": true, "least_direct_gap_eV": 5.88, "density_g_per_cm3": 4.37, "volume_Å3_per_atom": 16.24, "magnetic_order": "none", "dimensions_of_bonding": 3, "is_polar": false, "nearest_neighbours_Å": {"Zn–F": 1.95, "La–F": 2.29}, "neighbours": {"La": "7 F at 2.29 to 2.47 Å [distorted LaF₇ pentagonal bipyramid]", "Zn": "6 F (2 at 1.95 and 4 at 2.08 Å) [ZnF₆ octahedron, angles 82 to 98°]", "F1": "2 Zn at 2.08 Å (147° apart) and 1 La at 2.41 Å", "F2": "1 Zn at 2.08 Å and 2 La at 2.42 and 2.47 Å", "F3": "1 Zn at 1.95 Å and 1 La at 2.29 Å"}, "shortest_distances_of_other_pairs_Å": {"La–Zn": 3.6, "Zn–Zn": 3.98}, "lowest_mixture_of_other_formulas": [{"formula": "LaF3", "space_group": "P-3c1", "share_of_atoms": 0.571, "formation_energy_eV_per_atom": -4.508, "structure_is_from": "the Materials Project"}, {"formula": "ZnF2", "space_group": "P4_2/mnm", "share_of_atoms": 0.429, "formation_energy_eV_per_atom": -2.591, "structure_is_from": "the Materials Project"}], "energy_above_that_mixture_meV_per_atom": 103}, "notes_on_the_results": {"notes": ["Through its 7 F, La shares edges with 2 La and 2 Zn, and corners with 4 Zn. Through its 6 F, Zn shares edges with 2 La, and corners with 4 La and 2 Zn (Zn–F–Zn 147°).", "No moments survive from a start with parallel spins.", "The band gap is direct, at Γ. The valence bands are as high at a point near k = (0, 0.5, 0), to within 0.01 eV. Here k is in the reciprocal axes of the conventional cell."]}, "run_times": {"relaxation_and_ground_state": ["The learned potential PET-MAD, first guess at the structure, which DFT may not use (14 atoms): 15 s on 4 vCPUs (AMD EPYC).", "r²SCAN single point (14 atoms, 48 k-points, spin-polarised): 13 s on 4 vCPUs (AMD EPYC).", "r²SCAN single point (14 atoms, 192 k-points): 10 s on 16 vCPUs (AMD EPYC).", "r²SCAN relaxation (14 atoms, 48 k-points, 5 steps): 10 s on 16 vCPUs (AMD EPYC).", "r²SCAN single point with band energies (14 atoms, 48 k-points, bands at 107 k-points): 8 s on 16 vCPUs (AMD EPYC).", "r²SCAN single point with band energies (14 atoms, 48 k-points, bands at 29 k-points): 11 s on 4 vCPUs (AMD EPYC).", "Together these used 10 vCPU-minutes."]}}